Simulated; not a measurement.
{"series": "SiH2I2* → SiH2I* + I* on MnP-type RhSi(011)", "what_changes": "the layer that covers the face", "about": "These values are gathered from the members' own records, and the series may have further members that aren't given here. A pair of members is compared in the methods that have both. The methods disagree on it if two put it in opposite orders, each by more than any stated margin, and it's otherwise too close to tell if one is within that margin. Signs are counted likewise. A percentage is null where the mean size is within the margin. Agreement between methods doesn't show that they're right.", "quantities": [{"quantity": "the top above the free molecule, in eV", "methods_and_checks": ["Plane-wave PAW DFT. rev-vdW-DF2 made the structures and vibrations, from starts that learned potentials proposed, and r²SCAN+rVV10, optB88-vdW and RPBE are single points on those structures. optB88-vdW is close kin to rev-vdW-DF2, so their agreement shows little. RPBE has no dispersion, so it binds large fragments too weakly, to the slab and to each other. A star marks what is adsorbed. Energies are electronic, with no zero-point energy unless they say so. PET-MAD ran with D3 dispersion. A covered cell keeps its whole layer, and no barrier to getting through that is counted. Against 15 barriers of small molecules on Ru, Rh, Ir and NiAl, derived from measurements (three are those of functionals that match molecular beams, one of them RPBE), the mean absolute error was 0.41 eV (46% of the mean size) in rev-vdW-DF2, 0.50 (55%) in r²SCAN+rVV10, 0.35 (39%) in optB88-vdW and 0.16 (18%) in RPBE. On average rev-vdW-DF2 put the 7 from the gas 0.56 eV (77%) too low, the 5 splittings on the surface 0.29 eV (31%) too low and the 3 recombinations 0.28 eV (22%) too high. In rev-vdW-DF2, 29 differences between them of over 0.2 eV (0.87 on average) were 58% off, and 86% had the right sign. So rev-vdW-DF2 missed our pass mark (0.2 eV and 25%, with differences under 50% off and 85% right in sign). RPBE met it. Trends between faces are barely tested. No measured case had a halogen, a precursor or a large ligand, or was on Mo or a silicide. That check is of clean faces. Among spectators only two values were checked, water's binding among O on Ru and CO's barrier to burning among O on Rh (with 0.44 of a layer, against the measured 0.5), and the mean absolute error was 0.18 eV (20% of the mean size) in rev-vdW-DF2, 0.33 (37%) in r²SCAN+rVV10, 0.18 (21%) in optB88-vdW and 0.27 (30%) in RPBE. These are too few for a pass."], "members": [{"member": "none", "rev-vdW-DF2": -0.3, "r²SCAN+rVV10": -0.27, "optB88-vdW": -0.35, "RPBE": 0.92}, {"member": "PF3*, 7 in the cell, or 4.4 a nm²", "note": "Its own record lists doubts.", "rev-vdW-DF2": 0.81, "r²SCAN+rVV10": 0.68, "optB88-vdW": 0.73, "RPBE": 2.56}, {"member": "F*, 16 in the cell, or 10.1 a nm²", "note": "Its own record lists doubts. ", "r²SCAN+rVV10": 1.07, "optB88-vdW": 1.08, "RPBE": 3.34}, {"member": "Si*, 20 in the cell, or 12.6 a nm²", "note": "Its own record lists doubts.", "rev-vdW-DF2": -0.4, "r²SCAN+rVV10": -0.39, "optB88-vdW": -0.45, "RPBE": 0.56}]}]}